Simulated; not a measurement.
{"formula": "RbFeIrAs2", "space_group": "I-4m2", "property": "band gap", "method": {"name": "HSE06, without phonons or spin–orbit coupling", "program": "dft", "known_error": "In our tests HSE06 closed several narrow gaps, of up to 0.3 eV, and an optical one of 0.75 eV. A zero can also be false where the real crystal has a lower symmetry."}, "notes": ["The run keeps the crystal's symmetry, so it could miss a gap that needs orbitals or charges to order.", "The remaining notes are on the crystal's structure and ground state.", "r²SCAN puts the magnetic metals Cr, Fe and Co too low in energy beside many of their compounds, so one that has been made can seem unstable, most of all where that element is among its competing phases.", "r²SCAN can give a metal moments that are too large, or that the real one lacks, and can choose the wrong order."], "structure": {"cell": {"a": 3.983, "c": 14.154}, "sites": [["Rb", "2a", 0, 0, 0], ["Fe", "2c", 0, 0.5, 0.25], ["Ir", "2d", 0, 0.5, 0.75], ["As", "4e", 0, 0, 0.3473]], "relaxed_in": "r²SCAN", "starting_structure": "a calculated one from the Open Quantum Materials Database"}, "values": {"band_gap_eV": 0.0}, "ground_state": {"method": "r²SCAN", "program": "dft", "energy_above_hull_meV_per_atom": 41, "band_gap_eV": 0.0, "band_gap_with_spin_orbit_eV": 0.0, "magnetic_order": "antiferromagnetic"}, "notes_on_the_results": {"notes": ["The valence and conduction bands overlap, by at least 0.13 eV."]}, "run_times": {"this_property": ["HSE06 single point with band energies (10 atoms, 90 k-points, bands at 6 k-points, spin-polarised): 72 s on 16 vCPUs (AMD EPYC).", "HSE06 single point (10 atoms, 90 k-points, spin-polarised): 2.4 min on 16 vCPUs (Intel Xeon).", "Together these used 58 vCPU-minutes."]}}